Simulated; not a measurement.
{"formula": "ZnIn2Te4", "space_group": "I-4", "property": "relaxed structure and ground state", "method": {"name": "HSEsol", "program": "dft", "in_general": "The crystal is relaxed with density functional theory in a plane-wave PAW code, using HSEsol, a hybrid of PBEsol with a quarter of exact exchange at short range, with spin. DFT starts from a learned potential's guess (PET-MAD or PET-OMat) where that lies near the starting structure, and from the starting structure too where the guess goes far. A few collinear magnetic orders are tried wherever a moment survives, and the relaxation keeps the starting symmetry unless such an order lowers it. All this is at 0 K, for perfectly ordered crystals, without zero-point energy, spin–orbit coupling, a Hubbard U or long-range dispersion forces. Here r²SCAN relaxes each crystal first and searches its magnetic orders. HSEsol then relaxes it again on a coarser k-mesh, and its energy is corrected to the usual mesh by the change that r²SCAN shows between the two. In HSE06, where we tested it, that leaves an error of about 2 meV per atom in an insulator, and up to 20 in a metal. Where both functionals give a crystal no moments and a gap of over 0.15 eV, and r²SCAN shows that the coarser mesh displaces its structure, that is corrected in the same way.", "caveats": ["Spin–orbit coupling, which is left out, may narrow this gap. In our tests on 257 tellurides, pooled over methods from PBE and r²SCAN to hybrids and G₀W₀, it took 0.2 eV off the gap in the median, and up to 0.6.", "HSEsol keeps HSE06's screening length, which HSE06's authors chose partly by its agreement with 13 solids' measured band gaps, and this crystal may have been among them."]}, "values": {"volume_Å3_per_atom": 32.83, "density_g_per_cm3": 5.82, "formation_energy_eV_per_atom": -0.478, "band_gap_eV": 1.71, "least_direct_gap_eV": 1.71, "magnetic_order": "none"}, "structure": {"cell": {"a": 6.117, "c": 12.283}, "sites": [["Zn", "2a", 0, 0, 0], ["In", "2b", 0, 0, 0.5], ["In", "2c", 0, 0.5, 0.25], ["Te", "8g", 0.2151, 0.2655, 0.8675]], "relaxed_in": "HSEsol", "starting_structure": "a calculated one from the Materials Project", "before_relaxation": {"space_group": "I-4", "cell": {"a": 6.209, "c": 12.495}, "sites": [["Zn", "2a", 0, 0, 0], ["In", "2b", 0, 0, 0.5], ["In", "2c", 0, 0.5, 0.25], ["Te", "8g", 0.2169, 0.2617, 0.8691]]}}, "notes_on_the_results": {"notes": ["Relaxed ZnIn₂Te₄: space group I-4, 7 atoms in the primitive cell, 32.83 Å³ per atom, 5.82 g/cm³", "Neighbours: Zn has 4 Te at 2.65 Å [ZnTe₄ tetrahedron, angles 104 to 112°]. In1 has 4 Te at 2.78 Å [InTe₄ tetrahedron]. In2 has 4 Te at 2.79 Å [InTe₄ tetrahedron, angles 106 to 118°]. Te has 1 Zn at 2.65 Å and 2 In at 2.78 and 2.79 Å.", "Formation energy: −0.478 eV per atom, from hcp Zn (space group P6_3/mmc), tetragonal In (space group I4/mmm) and trigonal Te (space group P3_121).", "Magnetism: no moments.", "r²SCAN had relaxed the crystal to 34.34 Å³ per atom.", "Band gap (HSEsol): 1.71 eV, direct, at Γ. Spin–orbit coupling, which is left out, may narrow this gap. In our tests on 257 tellurides, pooled over methods from PBE and r²SCAN to hybrids and G₀W₀, it took 0.2 eV off the gap in the median, and up to 0.6. On this structure r²SCAN's gap is 1.48 eV, and direct."]}, "run_times": {"this_calculation": ["r²SCAN single point, 4 runs (7 atoms): from 4 s (3×3×3 k-mesh) to 9 s (6×6×6 k-mesh) on 4 vCPUs, summing to 30 s.", "r²SCAN relaxation (7 atoms, 36 k-points, 5 steps): 8 s on 4 vCPUs (AMD EPYC 9R45).", "HSEsol relaxation (7 atoms, 3×3×3 k-mesh, 5 steps): 90 s on 16 vCPUs (AMD EPYC).", "r²SCAN single point with band energies, 2 runs (7 atoms, 36 k-points): 6 s (bands at 24 k-points) and 11 s (bands at 62 k-points) on 4 vCPUs (AMD EPYC).", "HSEsol single point with band energies (7 atoms, 75 k-points, bands at 3 k-points): 45 s on 16 vCPUs (AMD EPYC).", "Together these used 40 vCPU-minutes."]}}